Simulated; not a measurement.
{"formula": "CuAlO(AsO4)", "space_group": "P2_1/c", "property": "electric field gradients and quadrupole couplings", "method": {"name": "r²SCAN", "program": "dft", "known_error": "In our tests on 74 crystals, none a known magnet or with a U, 83 quadrupole couplings lay typically 10% from the measured ones, but small ones can be far off, and in four salts with nearly degenerate d orbitals Fe's Mössbauer splittings were mostly 1.6 to 3 times too large."}, "notes": ["The gradients are for atoms at rest. Vzz is the tensor's principal value of largest size. A coupling is the size of eQVzz/h, for the isotope's tabulated quadrupole moment Q (Stone, IAEA, INDC(NDS)-0833, 2021). A site's number counts its element's sites in the structure's order.", "The gradients are those of the magnetic state, whose order, uneven filling of the orbitals or slight distortion can give a site a gradient or an asymmetry that the structure's symmetry forbids. Where it makes a site's atoms differ, the largest is given. An NQR line leaves out the hyperfine field of that order, which would split it.", "The remaining notes are on the crystal's structure and ground state.", "r²SCAN can choose the wrong magnetic order, or give one to a crystal that really has none."], "caution": "Some of these results are doubtful; see the notes after them.", "structure": {"cell": {"a": 7.331, "b": 10.206, "c": 5.642, "beta": 100.26}, "sites": [["Cu", "4e", 0.0395, 0.1403, 0.0898], ["Al", "4e", 0.3535, 0.178, 0.5632], ["As", "4e", 0.2267, 0.6099, 0.9222], ["O", "4e", 0.0678, 0.6941, 0.0416], ["O", "4e", 0.1279, 0.5406, 0.6533], ["O", "4e", 0.2632, 0.2224, 0.2661], ["O", "4e", 0.3045, 0.0125, 0.6131], ["O", "4e", 0.405, 0.7032, 0.8757]], "relaxed_in": "r²SCAN", "starting_structure": "a measured one from the Crystallography Open Database"}, "values": {"sites": {"Cu": {"Vzz_1e21_V_per_m2": -13.5, "asymmetry": 0.25, "Vzz_axis": "at 80° to its shortest bond (to O)", "isotope": "63Cu", "quadrupole_coupling_size_MHz": 71.8, "highest_NQR_line_MHz": 36.3}, "Al": {"Vzz_1e21_V_per_m2": -1.09, "asymmetry": 0.78, "isotope": "27Al", "quadrupole_coupling_size_MHz": 3.85, "highest_NQR_line_MHz": 1.06}, "As": {"Vzz_1e21_V_per_m2": -4.25, "asymmetry": 0.91, "isotope": "75As", "quadrupole_coupling_size_MHz": 31.9, "highest_NQR_line_MHz": 18.0}, "O1": {"Vzz_1e21_V_per_m2": 13.4, "asymmetry": 0.61, "isotope": "17O", "quadrupole_coupling_size_MHz": 8.28, "highest_NQR_line_MHz": 2.34}, "O2": {"Vzz_1e21_V_per_m2": 11.7, "asymmetry": 0.91, "isotope": "17O", "quadrupole_coupling_size_MHz": 7.27, "highest_NQR_line_MHz": 1.95}, "O3": {"Vzz_1e21_V_per_m2": -5.72, "asymmetry": 0.41, "isotope": "17O", "quadrupole_coupling_size_MHz": 3.54, "highest_NQR_line_MHz": 1.03}, "O4": {"Vzz_1e21_V_per_m2": 12.9, "asymmetry": 0.2, "isotope": "17O", "quadrupole_coupling_size_MHz": 7.99, "highest_NQR_line_MHz": 2.38}, "O5": {"Vzz_1e21_V_per_m2": 13.5, "asymmetry": 0.24, "isotope": "17O", "quadrupole_coupling_size_MHz": 8.35, "highest_NQR_line_MHz": 2.48}}}, "ground_state": {"method": "r²SCAN", "program": "dft", "energy_above_hull_meV_per_atom": 0, "magnetic_order": "antiferromagnetic"}, "notes_on_the_results": {"notes": ["By Löwdin's projections, Cu's d orbitals hold 9.26 electrons, and dxy + dx²−y² − (dxz + dyz)/2 − dz² is −0.64, with z along the axis of Vzz. These counts move charge from anions to cations, so they compare only between sites with like neighbours, and to about 0.03 electron. A positive imbalance makes Vzz more positive, but uneven p orbitals, which aren't counted, often outweigh it.", "Where the asymmetry is near 1, Vzz's sign and axis say little.", "The remaining notes are on the crystal's structure and ground state.", "Without a U, the gap in r²SCAN of a compound with moments on an open d shell can be several times too narrow."]}, "run_times": {"this_property": ["r²SCAN single point with electric field gradients (32 atoms, 108 k-points, spin-polarised): 50 s on 16 vCPUs (AMD EPYC).", "r²SCAN single point (32 atoms, 108 k-points, spin-polarised): 98 s on 16 vCPUs (AMD EPYC).", "Together these used 39 vCPU-minutes."]}}